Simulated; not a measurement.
{"formula": "C13H18O3", "space_group": "P2_1", "property": "effective masses", "method": {"name": "r²SCAN+rVV10 without spin–orbit coupling or phonons, as the bare bands' conductivity masses, averaged over each edge's carriers at 300 K", "program": "The DFT code and BoltzTraP2 26.3.1"}, "notes": ["A carrier's mass is the harmonic mean over directions.", "The distance to the next band is the least at one k-point, among the states within 0.1 eV of the edge.", "A density-of-states mass gives the effective density of states at 300 K, and can lie under the conductivity mass where a band isn't parabolic.", "Values are capped at 50 mₑ. A heavier mass is only rough, and the interpolation's noise can make it far too light.", "Coordinates of k are in the reciprocal axes of the conventional cell.", "The remaining notes are on the crystal's structure and ground state.", "In a crystal of molecules, the gap in r²SCAN+rVV10 was typically 35 to 45% narrower than by G₀W₀ in our tests."], "caution": "Some of these results are doubtful; see the notes after them.", "values": {"electron_mass_mₑ": 9.1, "electron_masses_by_direction_mₑ": {"along b": 5.4, "along a": 8.6, "normal to the ab plane": 41}, "electron_density_of_states_mass_mₑ": 8.8, "effective_density_of_conduction_states_at_300_K_per_cm3": 6.5e+20, "conduction_bottom_at": "near k = (0.36, 0, 0.03)", "distance_to_the_next_conduction_band_eV": 0.01, "hole_mass_mₑ": 12, "hole_masses_by_direction_mₑ": {"along a": 6.3, "along b": 11, "normal to the ab plane": "over 50"}, "hole_density_of_states_mass_mₑ": 10, "effective_density_of_valence_states_at_300_K_per_cm3": 8.3e+20, "valence_top_at": "Γ", "distance_to_the_next_valence_band_eV": 0.0}, "structure": {"cell": {"a": 7.696, "b": 7.629, "c": 9.487, "beta": 97.15}, "sites": [["C", "2a", 0.0072, 0.0012, 0.3614], ["C", "2a", 0.0177, 0.3514, 0.8797], ["C", "2a", 0.0953, 0.4479, 0.7786], ["C", "2a", 0.1185, 0.3065, 0.0074], ["C", "2a", 0.1688, 0.7882, 0.1498], ["C", "2a", 0.1684, 0.886, 0.3992], ["C", "2a", 0.2495, 0.9945, 0.7793], ["C", "2a", 0.2702, 0.5, 0.8082], ["C", "2a", 0.2742, 0.8828, 0.2735], ["C", "2a", 0.2764, 0.9474, 0.5353], ["C", "2a", 0.2931, 0.3557, 0.0347], ["C", "2a", 0.3695, 0.4543, 0.9352], ["C", "2a", 0.4142, 0.4285, 0.4153], ["H", "2a", 0.0282, 0.7593, 0.6482], ["H", "2a", 0.0786, 0.4907, 0.5549], ["H", "2a", 0.0599, 0.2306, 0.0861], ["H", "2a", 0.1237, 0.7522, 0.4184], ["H", "2a", 0.1493, 0.9938, 0.8508], ["H", "2a", 0.1661, 0.6474, 0.1739], ["H", "2a", 0.2324, 0.7973, 0.0531], ["H", "2a", 0.3013, 0.1276, 0.7733], ["H", "2a", 0.302, 0.0178, 0.2439], ["H", "2a", 0.3211, 0.0832, 0.5262], ["H", "2a", 0.3286, 0.5774, 0.7301], ["H", "2a", 0.3548, 0.9043, 0.8186], ["H", "2a", 0.3113, 0.3319, 0.3888], ["H", "2a", 0.3687, 0.3179, 0.1342], ["H", "2a", 0.3999, 0.8176, 0.3023], ["H", "2a", 0.3943, 0.4956, 0.5139], ["H", "2a", 0.4092, 0.5266, 0.3306], ["H", "2a", 0.5052, 0.4954, 0.9562], ["O", "2a", 0.0697, 0.177, 0.3548], ["O", "2a", 0.1666, 0.9392, 0.6441], ["O", "2a", 0.4227, 0.8373, 0.5695]], "relaxed_in": "r²SCAN+rVV10", "starting_structure": "a measured one from the Crystallography Open Database"}, "ground_state": {"method": "r²SCAN+rVV10", "program": "dft", "energy_above_hull_meV_per_atom": 161, "magnetic_order": "none"}, "notes_on_the_results": {"notes": ["Holes, whose edge lies at Γ: 6.28 mₑ along a, 10.9 along b and 110 normal to the ab plane, with a harmonic mean of 11.6. Their density-of-states mass, with all bands and valleys, is 10.3 mₑ. At the edge's own wavevector, the next band lies 0.18 eV lower. Among the states within 0.1 eV of the edge, that vertical distance falls to zero.", "HSE06 puts the conduction bottom at zone-boundary point k = (0.5, 0, 0), so the electrons' masses may differ from these.", "HSE06 puts the valence top at zone-boundary point k = (0, 0, 0.5), so the holes' masses may differ from these.", "The remaining notes are on the crystal's structure and ground state.", "Its volume ends 9% smaller than in the measured structure from which it began. The calculation leaves out thermal and zero-point expansion."], "on_the_method": {"known_error": "We have no test on crystals of molecules or on bands as narrow as its electrons' and holes', whose masses depend strongly on the functional, and whose real carriers often hop as small polarons."}}, "run_times": {"this_property": ["r²SCAN+rVV10 single point with band energies, 6 runs (68 atoms, 3×3×3 k-mesh): from 7 s (bands at 2 k-points) to 1.8 min (bands at 320 k-points) on 16 vCPUs, summing to 4.4 min.", "BoltzTraP2, band interpolation and Boltzmann transport (68 atoms, 10 bands, 238 irreducible k-points): 4 s on 4 vCPUs (AMD EPYC).", "Together these used 70 vCPU-minutes."]}}